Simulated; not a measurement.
{"formula": "Ce5Si3", "space_group": "P6_3/mcm", "property": "magnetic ground state among collinear orders", "method": {"name": "r²SCAN", "program": "dft", "known_error": "On compounds of Ce, Yb and the actinides in our tests, it told rightly whether a magnet has a net moment or is an antiferromagnet in 29 of 41, and gave moments to 30 of 43 that have no magnetic order. Its competing phases and elements may have used any of our builds. Put on one zero, their energies agreed within 0.13 meV per atom in nine of ten, but about one magnetic run in fifty ended in another state."}, "notes": ["The moments are spins alone, and a site's is that within a sphere whose radius is about 0.4 of its atom's shortest bond.", "A label such as Ce1 counts that element's sites, in the structure's order.", "The polarisation is averaged over about 0.1 eV.", "A real form can lie above another if it is made at high pressure or temperature. DFT can also misrank two forms, as r²SCAN puts rutile above anatase, and hcp Co above bcc.", "r²SCAN leaves the 4f electron of trivalent Ce at the Fermi level, which can make an insulator a metal. A partly filled 4f shell has several states in r²SCAN, and a calculation can end in one that is up to 0.1 eV per atom above the lowest.", "r²SCAN can give a metal moments that are too large, or that the real one lacks, and can choose the wrong order.", "The moment on Ce is the spin alone, without the orbital moment, which opposes the spin and is usually larger."], "caution": "Some of these results are doubtful; see the notes after them.", "values": {"magnetic_order": "ferromagnetic", "kind_of_order_is_decided_in_this_method": true, "net_moment_μB_per_formula_unit": 7.82, "magnetisation_T": 0.42, "site_moments_μB": {"Ce1": 1.23, "Ce2": 1.11, "Si": -0.1}, "spin_polarisation_at_fermi_level_percent": 77, "list_of_orders": [{"order": "parallel spins", "energy_meV_per_magnetic_atom": 0}, {"order": "spins opposed in none of the Ce1–Ce1 pairs at 3.14 Å, half of the Ce1–Ce2 pairs at 3.63 Å and all of the Ce2–Ce2 pairs at 4.00 Å", "energy_meV_per_magnetic_atom": 27}, {"order": "spins opposed in none of the Ce1–Ce1 pairs at 3.14 Å, half of the Ce1–Ce2 pairs at 3.63 Å and none of the Ce2–Ce2 pairs at 4.00 Å", "energy_meV_per_magnetic_atom": 31}]}, "structure": {"cell": {"a": 8.953, "c": 6.308}, "sites": [["Ce", "4d", "1/3", "2/3", 0], ["Ce", "6g", 0.2761, 0, 0.25], ["Si", "6g", 0.6258, 0, 0.25]], "relaxed_in": "r²SCAN", "starting_structure": "a calculated one from the Materials Project"}, "ground_state": {"method": "r²SCAN", "program": "dft", "energy_above_hull_meV_per_atom": 30}, "notes_on_the_results": {"notes": ["By their coarse meshes of k-points, the list's energies can be several meV off.", "The crystal lies 30 meV per atom above another structure of this formula, one from the Materials Project in space group I4/mcm.", "This is the lowest state found from ten collinear starts. The list's distances and energies, per Ce, are from rougher runs with fewer k-points, on the structure relaxed from parallel spins. The list leaves out further states, from +45 up."]}}